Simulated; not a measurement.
{"formula": "MgTe", "space_group": "P6_3mc", "property": "spontaneous polarisation and its reversal", "method": {"name": "r²SCAN+rVV10, by the Berry phase along a path from a relaxed non-polar structure, at 0 K", "program": "The DFT code, with our own scripts for that structure, the path, the branch and the barrier", "known_error": "In our tests on 22 ferroelectric phases, the polarisation at 0 K was typically 28% from the one measured at finite temperature and usually too high, by half or more in all five with barriers under 5 meV per atom. At worst it was 6.6 times the measured one in SrBi₂Ta₂O₉ and 3.5 times in Sn₂P₂S₆, or 1.9 and 2.3 times other published values, which we took up only after seeing those misses. No measurement tests the barrier or the field."}, "notes": ["The polarisation is the change from the reference, a non-polar structure halfway to the reversed crystal, on the one branch that the Berry phase follows over 6 points of a path from there to the crystal, which are interpolated and not relaxed. It is the charge that this route carries, and one that moves other atoms, or turns whole molecules, can give another size or the opposite sign.", "The reference was relaxed with its symmetry held, and is given with its own axes, origin and order of sites.", "The shifts of the crystal's sites run from the reference to the crystal, and are measured from the mean of the Te atoms.", "The reference is the top of the path. Another route could be easier.", "The ideal field comes from the path's steepest slope of the energy against the polarisation, with the whole crystal turning over at once. Real crystals switch at far lower fields, by moving the walls between domains, if they don't break down first.", "The values leave out spin–orbit coupling.", "The remaining notes are on the crystal's structure and ground state.", "The gap in r²SCAN+rVV10 is typically 20 to 30% too narrow, by our tests.", "With spin–orbit coupling a gap in r²SCAN+rVV10 is usually too narrow, so it needn't be nearer the real one than the gap without."], "structure": {"cell": {"a": 4.559, "c": 7.426}, "sites": [["Mg", "2b", "1/3", "2/3", 0], ["Te", "2b", "1/3", "2/3", 0.3762]], "relaxed_in": "r²SCAN+rVV10", "starting_structure": "a measured one from the Crystallography Open Database"}, "values": {"spontaneous_polarisation_μC_per_cm2": 43.8, "switching_barrier_upper_bound_meV_per_atom": 85.2, "polar_well_depth_upper_bound_meV_per_atom": 85.2, "ideal_switching_field_upper_bound_MV_per_cm": 25.1, "its_components_along_the_axes_μC_per_cm2": {"c": 43.8}, "quanta_between_branches_μC_per_cm2": {"c": 89.0}, "shifts_along_the_polarisation_Å": {"Mg": 0.92, "Te": 0.0}, "reference_band_gap_eV": 1.17, "reference_energy_above_the_crystal_meV_per_atom": 85.2, "reference_structure": {"space_group": "P6_3/mmc", "cell": {"a": 4.85, "c": 6.172}, "sites": [["Mg", "2c", "1/3", "2/3", 0.25], ["Te", "2d", "1/3", "2/3", 0.75]]}}, "ground_state": {"method": "r²SCAN+rVV10", "program": "dft", "energy_above_hull_meV_per_atom": 0, "magnetic_order": "none"}, "notes_on_the_results": {"notes": ["The path has a gap at every point that was calculated."]}, "run_times": {"this_property": ["r²SCAN+rVV10 relaxation, 2 runs (4 atoms): 23 s (100 k-points, 4 steps) and 29 s (75 k-points, 11 steps) on 4 vCPUs.", "r²SCAN+rVV10 single point (4 atoms, 384 k-points): 5 s on 4 vCPUs (AMD EPYC).", "r²SCAN+rVV10 single point with band energies, 2 runs (4 atoms, 100 k-points): 4 s (bands at 3 k-points) and 6 s (bands at 68 k-points) on 4 vCPUs (AMD EPYC).", "r²SCAN+rVV10 single point with Berry-phase polarisation, 6 runs (4 atoms, 800 k-points): 14 to 18 s each on 4 vCPUs (AMD EPYC), summing to 1.7 min.", "Together these used 11 vCPU-minutes."]}}